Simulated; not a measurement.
{"formula": "Hf2ZrIrAu2Al3", "space_group": "Amm2", "property": "optical response and colour of a metal", "method": {"name": "r²SCAN", "program": "dft", "known_error": "In our tests on 21 metals, its reflectance near 633 nm missed the measured one by 4 percentage points in the median, but by 19 to 28 in copper, TiN and AuAl₂, and in an earlier test by 38 in VN."}, "notes": ["The spectrum is that of independent particles, without local fields or spin–orbit coupling. The free electrons' damping isn't calculated, but taken as 0.1 eV. The transitions between bands are smeared by 0.1 eV, and their lifetimes, which would smooth peaks and dips, are left out.", "A reflectance is a flat surface's at normal incidence, and the colour is that of its mirror reflection in daylight. They and ε are means over polarisations. The film is free-standing and has that mean ε, and the sunlight is AM1.5G. The sphere is far smaller than the wavelength, and a value for a range is a mean over photon energy. The dip is the lowest clear local minimum from 390 to 750 nm, and its place is only rough.", "r²SCAN puts the filled d bands of Au too high, so any transitions from them begin too low, in a true metal by some tenths of an eV.", "The lowest plasmon is taken as the first energy at which ε₁ rises through zero with an ε₂ under 2, or under 5 if that zero is sharp. The strongest peak of energy loss can lie far higher. Over 8 eV ε₁ often grazes zero, so the plasmon can be many eV wide, and another zero could have counted. Its energy hasn't been tested against measurement."], "structure": {"cell": {"a": 4.111, "b": 11.684, "c": 6.7}, "sites": [["Hf", "4d", 0, 0.2039, 0], ["Zr", "2a", 0, 0, 0.3853], ["Ir", "2a", 0, 0, 0.8], ["Au", "4e", 0.5, 0.1686, 0.2952], ["Al", "2b", 0.5, 0, 0.0374], ["Al", "4e", 0.5, 0.1196, 0.6753]], "relaxed_in": "r²SCAN", "starting_structure": "a calculated one from the Open Quantum Materials Database"}, "values": {"unscreened_plasma_energy_of_free_electrons_eV": 2.85, "least_unscreened_plasma_energy_over_polarisations_eV": 2.15, "polarisation_of_plasmon_and_onset": "along a", "lowest_plasmon_eV": 15.94, "interband_onset_eV": null, "reflectance_percent": {"450 nm": 45, "550 nm": 48, "633 nm": 49, "650 nm": 50}, "permittivity_at_633_nm": {"ε1": 4.0, "ε2": 18}, "dip_in_reflectance": {"wavelength_nm": 470, "reflectance_percent": 44}, "interband_ε2": {"0.5 eV": 34, "0.75 eV": 37, "1 eV": 29, "1.25 eV": 24, "1.5 eV": 28, "2 eV": 18, "3 eV": 15, "5 eV": 10}, "colour_CIELAB": {"L*": 75, "a*": 0, "b*": 3, "C*": 3}, "sunlight_absorbed_by_an_opaque_piece_percent": 47, "daylight_through_a_10_nm_film_percent": 26, "width_of_hyperbolic_range_eV": 0.0, "absorption_of_a_small_sphere_in_water_um2_per_um3": {"400 to 700 nm": 14, "700 to 1350 nm": 5.2}, "mean_interband_ε2_from_800_to_2500_nm": 30}, "ground_state": {"method": "r²SCAN", "program": "dft", "energy_above_hull_meV_per_atom": 0, "magnetic_order": "none"}, "notes_on_the_results": {"notes": ["The free electrons' plasma energy is 2.85 eV (3.8 along a, 2.3 along b and 2.2 along c). The plasmon is given for light polarised along a, where the crystal conducts best. That polarisation's ε₁ first rises through zero at 1.27 eV, but with an ε₂ of 19 that is too damped to count as a plasmon. The lowest zero that is sharp, or has little loss, is the plasmon at 15.94 eV.", "Up to 8 eV, the mean ε₂ of the transitions between bands has local peaks of 14 at 3.8 eV and 12 at 4.8 eV. For light polarised along a, the ε₂ of the transitions between bands is already over 1 at 0.3 eV, the lowest energy that is looked at, so no onset is given. A clear window, in which it stays under 1 just above the plasmon, is looked for only where the plasmon lies under 5 eV.", "At 633 nm, by axis, ε is 0.64 + 11i along a, 3.9 + 22i along b and 7.5 + 22i along c. Depending on the polarisation, it reflects 42% along a, 53% along b and 52% along c, a contrast of 11 points.", "Between 0.5 and 5 eV, a small sphere of it in water absorbs with its most prominent peak at 3.24 eV, where its cross-section for each volume is 30 μm² per μm³ and ε is −0.09 + 10i for the polarisation that absorbs most. By 5 eV that cross-section has risen further, to 47. The sphere's plasmon needs ε₁ near −3.5 and a small ε₂.", "From 0.47 eV to 1.26 eV, ε₁ is negative for one polarisation and positive for another, and that is the widest of several such stretches. But to count as hyperbolic it has to be larger in size than ε₂ in both, and no such range is 0.05 eV wide. Within that stretch it comes nearest at 0.80 eV, where ε is −29 + 40i along a, 16 + 35i along b and 21 + 30i along c."]}, "run_times": {"this_property": ["r²SCAN single point with independent-particle optics (9 atoms, 420 k-points, 210-point k-mesh for the optics, 133 bands, k·p interpolation between the k-points): 1.9 min on 4 vCPUs (AMD EPYC)."]}}